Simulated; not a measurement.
{"formula": "SrNiZnGe2", "space_group": "I-4m2", "property": "optical response and colour of a metal", "method": {"name": "r²SCAN", "program": "dft", "known_error": "In our tests on 21 metals, its reflectance near 633 nm missed the measured one by 4 percentage points in the median, but by 19 to 28 in copper, TiN and AuAl₂, and in an earlier test by 38 in VN."}, "notes": ["The spectrum is that of independent particles, without local fields or spin–orbit coupling. The free electrons' damping isn't calculated, but taken as 0.1 eV. The transitions between bands are smeared by 0.1 eV, and their lifetimes, which would smooth peaks and dips, are left out.", "A reflectance is a flat surface's at normal incidence, and the colour is that of its mirror reflection in daylight. They and ε are means over polarisations. The film is free-standing and has that mean ε, and the sunlight is AM1.5G. The sphere is far smaller than the wavelength, and a value for a range is a mean over photon energy.", "The lowest plasmon is taken as the first energy at which ε₁ rises through zero with an ε₂ under 2, or under 5 if that zero is sharp. The strongest peak of energy loss can lie far higher. Over 8 eV ε₁ often grazes zero, so the plasmon can be many eV wide, and another zero could have counted. Its energy hasn't been tested against measurement."], "structure": {"cell": {"a": 4.211, "c": 10.466}, "sites": [["Sr", "2a", 0, 0, 0], ["Ni", "2c", 0, 0.5, 0.25], ["Zn", "2d", 0, 0.5, 0.75], ["Ge", "4e", 0, 0, 0.3739]], "relaxed_in": "r²SCAN", "starting_structure": "a calculated one from the Open Quantum Materials Database"}, "values": {"unscreened_plasma_energy_of_free_electrons_eV": 4.92, "least_unscreened_plasma_energy_over_polarisations_eV": 4.66, "polarisation_of_plasmon_and_onset": "along c", "lowest_plasmon_eV": 14.48, "interband_onset_eV": null, "reflectance_percent": {"450 nm": 52, "550 nm": 45, "633 nm": 39, "650 nm": 37}, "permittivity_at_633_nm": {"ε1": 7.8, "ε2": 12}, "interband_ε2": {"0.5 eV": 35, "0.75 eV": 22, "1 eV": 12, "1.25 eV": 9.2, "1.5 eV": 6.6, "2 eV": 12, "3 eV": 11, "5 eV": 8.7}, "colour_CIELAB": {"L*": 73, "a*": -5, "b*": -7, "C*": 9}, "sunlight_absorbed_by_an_opaque_piece_percent": 48, "daylight_through_a_10_nm_film_percent": 28, "width_of_hyperbolic_range_eV": 0.0, "absorption_of_a_small_sphere_in_water_um2_per_um3": {"400 to 700 nm": 14, "700 to 1350 nm": 11}, "mean_interband_ε2_from_800_to_2500_nm": 15}, "ground_state": {"method": "r²SCAN", "program": "dft", "energy_above_hull_meV_per_atom": 36, "magnetic_order": "none"}, "notes_on_the_results": {"notes": ["The free electrons' plasma energy is 4.92 eV (4.7 across c and 5.4 along c). The plasmon is given for light polarised along c, where the crystal conducts best. That polarisation's ε₁ first rises through zero at 1.42 eV, but with an ε₂ of 7.2 that is too damped to count as a plasmon. The lowest zero that is sharp, or has little loss, is the plasmon at 14.48 eV.", "Up to 8 eV, the mean ε₂ of the transitions between bands has local peaks of 20 at 2.5 eV and 13 at 4.0 eV. For light polarised along c, the ε₂ of the transitions between bands is already over 1 at 0.3 eV, the lowest energy that is looked at, so no onset is given. A clear window, in which it stays under 1 just above the plasmon, is looked for only where the plasmon lies under 5 eV.", "At 633 nm, by axis, ε is 8.3 + 8.4i across c and 6.9 + 19i along c. Depending on the polarisation, it reflects 34% across c and 49% along c, a contrast of 15 points.", "Between 0.5 and 5 eV, a small sphere of it in water absorbs with its most prominent peak at 1.44 eV, where its cross-section for each volume is 18 μm² per μm³ and ε is −3.2 + 8.1i for the polarisation that absorbs most. By 5 eV that cross-section has risen further, to 59. The sphere's plasmon needs ε₁ near −3.5 and a small ε₂.", "From 2.43 eV to 2.80 eV, ε₁ is negative for one polarisation and positive for another, and that is the widest of several such stretches. But to count as hyperbolic it has to be larger in size than ε₂ in both, and no such range is 0.05 eV wide. Within that stretch it comes nearest at 2.54 eV, where ε is 3.9 + 19i across c and −4.0 + 20i along c."]}, "run_times": {"this_property": ["r²SCAN single point with independent-particle optics (5 atoms, 600 k-points, 73 bands, k·p interpolation between the k-points): 57 s on 4 vCPUs (AMD EPYC)."]}}